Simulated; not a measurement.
{"formula": "C22H24S2", "space_group": "P-1", "property": "band gap", "method": {"name": "HSE06, without phonons or spin–orbit coupling, but for the values that name the coupling", "program": "dft", "known_error": ""}, "notes": ["Coordinates of k are in the reciprocal axes of the conventional cell."], "structure": {"cell": {"a": 4.435, "b": 7.508, "c": 13.324, "alpha": 88.09, "beta": 81.08, "gamma": 82.51}, "sites": [["C", "2i", 0.0066, 0.1677, 0.1193], ["C", "2i", 0.0439, 0.5012, 0.2035], ["C", "2i", 0.1493, 0.6151, 0.7472], ["C", "2i", 0.1723, 0.7816, 0.7886], ["C", "2i", 0.2067, 0.03, 0.6584], ["C", "2i", 0.2021, 0.2836, 0.0693], ["C", "2i", 0.2245, 0.2919, 0.5337], ["C", "2i", 0.2224, 0.4527, 0.1101], ["C", "2i", 0.3751, 0.9084, 0.732], ["C", "2i", 0.3978, 0.1693, 0.6048], ["C", "2i", 0.4331, 0.5462, 0.0434], ["H", "2i", -0.007, 0.0386, 0.0873], ["H", "2i", -0.0083, 0.0971, 0.7004], ["H", "2i", 0.0205, 0.3696, 0.5754], ["H", "2i", 0.0558, 0.6304, 0.2359], ["H", "2i", 0.1374, 0.947, 0.6019], ["H", "2i", 0.1471, 0.2145, 0.4767], ["H", "2i", 0.2904, 0.577, 0.6751], ["H", "2i", 0.3681, 0.3869, 0.493], ["H", "2i", 0.4527, 0.9921, 0.7861], ["H", "2i", 0.39, 0.8993, 0.4377], ["H", "2i", 0.4699, 0.2498, 0.662], ["H", "2i", 0.4184, 0.1674, 0.3097], ["S", "2i", 0.4421, 0.2452, 0.9531]], "relaxed_in": "r²SCAN+rVV10", "starting_structure": "a measured one from the Crystallography Open Database"}, "values": {"band_gap_eV": 3.36, "gap_type": "direct", "valence_top_at": "zone-boundary point k = (0.5, 0.5, 0.5)", "conduction_bottom_at": "zone-boundary point k = (0.5, 0.5, 0.5)", "least_direct_gap_eV": 3.36, "band_gap_with_spin_orbit_eV": 3.36}, "ground_state": {"method": "r²SCAN+rVV10", "program": "dft", "energy_above_hull_meV_per_atom": 94, "band_gap_eV": 2.8, "magnetic_order": "none"}, "notes_on_the_results": {"notes": ["The valence bands are as high at the zone-boundary point k = (0.5, 0, 0), to within 0.01 eV.", "Spin–orbit coupling doesn't change the gap in r²SCAN on this structure, and so is taken not to change HSE06's.", "The remaining notes are on the crystal's structure and ground state.", "Its volume ends 8% smaller than in the measured structure from which it began. The calculation leaves out thermal and zero-point expansion."]}, "run_times": {"this_property": ["HSE06 single point with band energies (48 atoms, 24 k-points, bands at 4 k-points): 32 s on 32 vCPUs (AMD EPYC).", "r²SCAN single point, 2 runs (48 atoms): 6 s (24 k-points) and 15 s (100 k-points) on 16 vCPUs (AMD EPYC).", "r²SCAN single point with band energies, 2 runs (48 atoms, 24 k-points): 7 s (bands at 14 k-points) and 14 s (bands at 70 k-points) on 16 vCPUs (AMD EPYC).", "r²SCAN+SOC single point with band energies (48 atoms, 24 k-points, with a search for the band edges over many further k-points): 25 s on 16 vCPUs (AMD EPYC).", "Together these used 35 vCPU-minutes.", "Of these, the runs added for a study of the band edges with spin–orbit coupling (methods run: r²SCAN, r²SCAN+SOC) used 18 vCPU-minutes.", "A calculation may also rest on runs that weren't added for it."]}}